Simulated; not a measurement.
{"formula": "KErW2O8", "space_group": "C2/c", "property": "band gap under pressure", "method": {"name": "r²SCAN, from cells of slightly less and more volume with the shape and atoms relaxed, at 0 K", "program": "our DFT code", "known_error": "In our tests of r²SCAN on nine mostly stiff crystals without moments, the gap's dE/d ln V was on average 1.0 eV from the measured one and its dE/dP 7 meV per GPa, though a soft crystal's error per GPa can be many times that; none of those tests used our PAW files with 4f in the core."}, "notes": ["With 4f held in the core, the band edges are those of the other electrons, and the real crystal may have a 4f level between them.", "The slopes leave out spin–orbit coupling, which can change them.", "The remaining notes are on the crystal's structure and ground state.", "Er is calculated as trivalent, with its 4f electrons held in the core, so their moment and levels are left out. Its PAW file is pslibrary's, regenerated with an added f projector that was set by agreement with VASP.", "The gap in r²SCAN is usually too narrow, but the 4f levels that are left out, above all Pr's and Tb's, can really lie inside a wide gap, and make the real one narrower still.", "The ground state's values with spin–orbit coupling are our DFT code's without it, plus the changes that VASP finds in r²SCAN, since our DFT code can't add it with our PAW files that hold 4f electrons in the core."], "caution": "Some of these results are doubtful; see the notes after them.", "values": {"gap_slope_with_pressure_meV_per_GPa": 3.4, "gap_slope_with_log_volume_eV": -0.36, "least_direct_gap_slope_with_log_volume_eV": 0.29, "hydrostatic_bulk_modulus_GPa": 105}, "structure": {"cell": {"a": 10.614, "b": 10.287, "c": 7.516, "beta": 130.8}, "sites": [["K", "4e", 0, 0.2006, 0.25], ["Er", "4e", 0, 0.7722, 0.25], ["W", "8f", 0.1974, 0.5005, 0.7361], ["O", "8f", 0.0232, 0.391, 0.9692], ["O", "8f", 0.125, 0.0825, 0.6885], ["O", "8f", 0.1918, 0.4236, 0.4443], ["O", "8f", 0.2235, 0.1579, 0.1231]], "relaxed_in": "r²SCAN", "starting_structure": "a calculated one from the Materials Project"}, "ground_state": {"method": "r²SCAN", "program": "our DFT code", "energy_above_hull_meV_per_atom": 0, "band_gap_eV": 4.07, "band_gap_with_spin_orbit_eV": 4.02, "magnetic_order_without_4f_moments": "none"}, "notes_on_the_results": {"notes": ["With 2% less and more volume (steps of 0.02 in ln V), and the shape and atoms relaxed, the pressure changes by +2.23 and −1.95 GPa, which is a bulk modulus of 105 GPa. Each 1% of volume changes a by 0.49%, b by 0.29% and c by 0.38%, and the angles too.", "The r²SCAN gap changes by +6 meV when squeezed and by −8 meV when stretched, so dE/d ln V is −0.36 eV and dE/dP is 3.4 meV per GPa.", "The least direct gap changes by −5 meV when squeezed and by +7 meV when stretched, so its dE/d ln V is 0.29 eV and its dE/dP is −2.8 meV per GPa.", "A slope of under 1 eV in the volume is within the method's error, so even its sign is unsure."]}, "run_times": {"this_property": ["Our DFT code, r²SCAN relaxation in a fixed cell, 9 runs (24 atoms, 5×5×5 k-mesh): from 15 s (1 step) to 36 s (6 steps) on 16 vCPUs (AMD EPYC), summing to 4.0 min.", "Our DFT code, r²SCAN single point with band energies, 3 runs (24 atoms, bands at 52 k-points): from 8 s (3×3×3 k-mesh) to 11 s (32 k-points) on 16 vCPUs (AMD EPYC), summing to 28 s.", "Together these used 72 vCPU-minutes."]}}